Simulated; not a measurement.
{"formula": "YPt4ZnAl2", "space_group": "R-3m", "property": "orbital make-up of the electronic states", "method": {"name": "r²SCAN, with Löwdin's projections of the states", "program": "our DFT code", "known_error": "In our tests on 61 crystals, our DFT code and VASP agreed within 0.05 eV on a centre and 1 point on a share nine times in ten, but another choice of orbitals often changes a share by 10 to 60% of itself, and typically moves a centre by 0.1 eV, or by 0.3 for an early metal's d and 0.7 for a metal's p."}, "notes": ["Our DFT code projects the states on free atoms' orbitals, made orthogonal by Löwdin's method, and our own script averages over energy, so counts and shares are approximate.", "A shell's centre is the mean energy of the middle 80% of its filled states, over all its element's atoms, and its marks are the means around their 10% and 90% points. Its count includes its share of the bonds, so a formally empty shell has one too.", "In our tests against measurement (in arXiv:1505.05245 and arXiv:2007.11150), r²SCAN put the d states of Zn and Cd 1.6 to 3.2 eV too high.", "Energies are from the Fermi level, and states are counted down to −12 eV, or −17 for Y 4d, Zn 3d and Al 3p. A shell may have gaps between its marks, so its centre is a mean and needn't be a level. Weight in a distant band can pull a mark far out, and the centre too.", "Densities of states are of both spins, and are converged to about 5%, except beside narrow peaks and in dips. Those at the Fermi level are averaged over about 0.1 eV, so beside a steep edge they take in its tail.", "The rest of the states lies in shells that aren't named, such as most elements' outer s, or in no orbital, as between the atoms. Most metals' empty p shells aren't projected on, so their neighbours' counts and shares take in part of that weight.", "The d shell of Y is wide enough to take in part of the neighbours' states, so its weight in the filled states and at the Fermi level can be too high.", "These states are calculated without spin–orbit coupling, which would split Pt 5d."], "values": {"filled_shells": {"Y 4d": {"electrons_per_atom": 1.9, "centre_eV": -2.29, "lower_mark_eV": -5.6, "upper_mark_eV": -0.3}, "Pt 5d": {"electrons_per_atom": 9.1, "centre_eV": -3.58, "lower_mark_eV": -5.8, "upper_mark_eV": -1.8}, "Zn 3d": {"electrons_per_atom": 10.0, "centre_eV": -7.61, "lower_mark_eV": -8.0, "upper_mark_eV": -5.9}, "Al 3p": {"electrons_per_atom": 2.3, "centre_eV": -3.99, "lower_mark_eV": -7.7, "upper_mark_eV": -0.6}}, "states_at_the_fermi_level_per_eV_per_atom": 0.31, "mean_states_per_eV_per_atom_in_ranges_from_the_fermi_level": {"−1.5 to 0 eV": 0.43, "−0.3 to 0 eV": 0.41, "0 to 0.3 eV": 0.27, "0 to 1.5 eV": 0.29}, "shares_at_the_fermi_level_percent": {"Al 3p": 26, "Pt 5d": 25, "Y 4d": 20, "the rest": 28}, "states_at_the_fermi_level_per_eV_per_atom_of_its_element": {"Y 4d": 0.5, "Pt 5d": 0.15, "Zn 3d": 0.01, "Al 3p": 0.32}}, "structure": {"cell": {"a": 4.243, "c": 25.79}, "sites": [["Y", "3a", 0, 0, 0], ["Pt", "6c", 0, 0, 0.1333], ["Pt", "6c", 0, 0, 0.4022], ["Zn", "3b", 0, 0, 0.5], ["Al", "6c", 0, 0, 0.2404]], "relaxed_in": "r²SCAN", "starting_structure": "a calculated one from the Alexandria database"}, "ground_state": {"method": "r²SCAN", "program": "our DFT code", "energy_above_hull_meV_per_atom": 67, "magnetic_order": "none"}, "notes_on_the_results": {"notes": ["Within 1.5 eV of the Fermi level the density of states, per eV and atom and averaged over about 0.1 eV, is highest (0.66) at the lower end of that range. Within 1.5 eV of the Fermi level it is lowest (0.18) at +0.80 eV."]}, "run_times": {"this_property": ["Our DFT code, r²SCAN single point with density of states (8 atoms, 10×10×10 k-mesh, 18×18×18 k-mesh for the density of states): 27 s on 16 vCPUs (AMD EPYC)."]}}